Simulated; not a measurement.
{"formula": "C6H15ClN4O2", "space_group": "P1", "property": "effective masses", "method": {"name": "r²SCAN+rVV10 without spin–orbit coupling or phonons, as the bare bands' conductivity masses, averaged over each edge's carriers at 300 K", "program": "The DFT code and BoltzTraP2 26.3.1"}, "notes": ["A carrier's mass is the harmonic mean over directions.", "The distance to the next band is the least at one k-point, among the states within 0.1 eV of the edge.", "Values are capped at 50 mₑ. A heavier mass is only rough, and the interpolation's noise can make it far too light.", "Coordinates of k are in the reciprocal axes of the conventional cell.", "The remaining notes are on the crystal's structure and ground state.", "In a crystal of molecules, the gap in r²SCAN+rVV10 was typically 35 to 45% narrower than by G₀W₀ in our tests."], "structure": {"cell": {"a": 5.024, "b": 9.348, "c": 10.146, "alpha": 87.23, "beta": 77.85, "gamma": 89.04}, "sites": [["C", "1a", 0, 0, 0], ["C", "1a", 0.0036, 0.0824, 0.2324], ["C", "1a", 0.1193, 0.4995, 0.7937], ["C", "1a", 0.1464, 0.4992, 0.6419], ["C", "1a", 0.3532, 0.61, 0.5718], ["C", "1a", 0.404, 0.6164, 0.4182], ["C", "1a", 0.5186, 0.4743, 0.3613], ["C", "1a", 0.6815, 0.9787, 0.4391], ["C", "1a", 0.8162, 0.3894, 0.9926], ["C", "1a", 0.8251, 0.1141, 0.3693], ["C", "1a", 0.8535, -0.0016, 0.1468], ["C", "1a", 0.902, 0.8904, 0.7996], ["H", "1a", 0.009, 0.1094, 0.9554], ["H", "1a", 0.0126, 0.574, 0.3816], ["H", "1a", 0.0726, 0.185, 0.1806], ["H", "1a", 0.0799, 0.2705, 0.4118], ["H", "1a", 0.0834, 0.6086, 0.8284], ["H", "1a", 0.099, 0.5222, 0.0422], ["H", "1a", 0.0633, 0.7483, 0.41], ["H", "1a", 0.1654, 0.1041, 0.4572], ["H", "1a", 0.1557, 0.9362, 0.6179], ["H", "1a", 0.1838, 0.0223, 0.2486], ["H", "1a", 0.2084, 0.9589, 0.9909], ["H", "1a", 0.2106, 0.3919, 0.6087], ["H", "1a", 0.2122, 0.6762, 0.2632], ["H", "1a", 0.2287, 0.028, 0.7491], ["H", "1a", 0.3088, 0.4595, 0.8199], ["H", "1a", 0.292, 0.7166, 0.6071], ["H", "1a", 0.4958, 0.2692, 0.9783], ["H", "1a", 0.5496, 0.5863, 0.5986], ["H", "1a", 0.5524, 0.7005, 0.3802], ["H", "1a", 0.5023, 0.3221, 0.1405], ["H", "1a", 0.5816, 0.7606, 0.8161], ["H", "1a", 0.6485, 0.0422, 0.1524], ["H", "1a", 0.6731, 0.1958, 0.3585], ["H", "1a", 0.6932, 0.8496, 0.9876], ["H", "1a", 0.7391, 0.8156, 0.6509], ["H", "1a", 0.7907, 0.3531, 0.8021], ["H", "1a", 0.8306, 0.8868, 0.1857], ["H", "1a", 0.8887, 0.4334, 0.1766], ["H", "1a", 0.8878, 0.188, 0.5506], ["H", "1a", 0.947, 0.5217, 0.6177], ["O", "1a", 0.3661, 0.3936, 0.3157], ["O", "1a", 0.4313, 0.9685, 0.4444], ["O", "1a", 0.7641, 0.449, 0.3653], ["O", "1a", 0.8298, 0.8844, 0.4815], ["N", "1a", 0.0022, 0.1733, 0.4542], ["N", "1a", 0.1129, 0.9535, 0.718], ["N", "1a", 0.155, 0.6565, 0.3675], ["N", "1a", 0.603, 0.3041, 0.0443], ["N", "1a", 0.7486, 0.7984, 0.7502], ["N", "1a", 0.8462, 0.9108, 0.9307], ["N", "1a", 0.8924, 0.4099, 0.8597], ["N", "1a", 0.9562, 0.4451, 0.0747], ["Cl", "1a", 0.3837, 0.6934, 0.0573], ["Cl", "1a", 0.5511, 0.1999, 0.7243]], "relaxed_in": "r²SCAN+rVV10", "starting_structure": "a measured one from the Crystallography Open Database"}, "values": {"electron_mass_mₑ": 9.0, "electron_masses_by_direction_mₑ": {"along [110]": 4.3, "at 18° from the normal to the ab plane": 13, "at 31° from [1−11]": 40}, "electron_density_of_states_mass_mₑ": 9.9, "effective_density_of_conduction_states_at_300_K_per_cm3": 7.8e+20, "conduction_bottom_at": "near k = (0.19, 0.18, −0.29)", "distance_to_the_next_conduction_band_eV": 0.11, "hole_mass_mₑ": 11, "hole_masses_by_direction_mₑ": {"at 24° from a": 5.3, "at 4° from [1−10]": 13, "normal to the ab plane": "over 50"}, "hole_density_of_states_mass_mₑ": 11, "effective_density_of_valence_states_at_300_K_per_cm3": 9.1e+20, "valence_top_at": "near k = (0.34, 0.49, 0.57)", "distance_to_the_next_valence_band_eV": 0.03}, "ground_state": {"method": "r²SCAN+rVV10", "program": "dft", "energy_above_hull_meV_per_atom": 85, "magnetic_order": "none"}, "notes_on_the_results": {"notes": ["Holes, whose edge lies at a point near k = (0.34, 0.49, 0.57): 5.31 mₑ at 24° from a, 13.2 at 4° from [1−10] and 160 normal to the ab plane, with a harmonic mean of 11.1. Their density-of-states mass, with all bands and valleys, is 10.9 mₑ. At the edge's own wavevector, the next band lies 0.17 eV lower. Among the states within 0.1 eV of the edge, that vertical distance falls to about 0.03 eV."], "on_the_method": {"known_error": "We have no test on crystals of molecules or on bands as narrow as its electrons' and holes', whose masses depend strongly on the functional, and whose real carriers often hop as small polarons."}}, "run_times": {"this_property": ["r²SCAN+rVV10 single point with band energies, 5 runs (56 atoms, 24 k-points): from 10 s (bands at 2 k-points) to 67 s (bands at 320 k-points) on 16 vCPUs (AMD EPYC), summing to 3.7 min.", "BoltzTraP2, band interpolation and Boltzmann transport (56 atoms, 11 bands, 318 irreducible k-points): 3 s on 4 vCPUs (AMD EPYC).", "Together these used 59 vCPU-minutes."]}}